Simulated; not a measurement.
{"material": "amorphous SiO₂/largely crystalline HfO₂ with an oxide layer of 75% Tc and 25% Zr", "family": "dipole layers between amorphous silica and largely crystalline hafnia", "design": {"dopant": "Tc", "codopant": "Zr", "share": 25}, "added_cations_1e14_per_cm2": {"Tc": 5.44, "Zr": 1.81}, "method": "Learned potentials made this structure. NEP89 quenched the two films, and PET-MAD relaxed them, and then, with every mass set to 25 u, melted the middle of the stack at 5000 K, held it at 3200 K for 4.5 ps, cooled it to 1400 K in 9 ps and then to 100 K, and relaxed it. r²SCAN at 500 eV (PAW, Γ point, dipole correction) then relaxed it for up to 12 steps, towards 0.12 eV/Å. Atoms tagged 0 stayed where the potentials put them, and those tagged 2 moved as one body. The undoped stacks' and crystalline oxides' values were calculated beforehand in the DFT code, with the same PAW files. A threshold shift is the vacuum step of a blank, which is the same stack with a layer of HfO₂, less this stack's. In trials with Tc alone, no chain of bonds joined the silica to the hafnia in 8 of 11 cells. The shift of such a cell is that of two separate faces with the oxide between them, and not of a bonded gate stack.", "check_against_measurements": "This method missed its check: for six elements, differences between mean shifts were 0.32 V off, where 0.25 was allowed and predicting no change gives 0.44. That supports a large change's direction, and not its size. The other quantities are unchecked. No measured shift was compared for Tc. No measured shift was compared for Zr.", "limits": "There is no silicon channel, gate metal or fixed charge, and the layer was put at the interface by hand. The potentials have no explicit long-range electrostatics. PET-MAD's energies favour large dipoles more than r²SCAN's do, so it probably exaggerates differences between layers. The slab's free faces can set its gap. The melt's height is fixed by an assumed volume for each oxide, which the added thickness mostly repeats.", "note": "This is one small glass. Its step scatters from glass to glass by 0.6 to 1.2 V, depending on the layer, so only the mean of many is a prediction. A state's shares are as the DFT code divides it among the atoms, and another division would give other shares.", "zero_of_the_shifts": "The blank only adds HfO₂ to HfO₂, which should shift nothing, yet its vacuum step lies 0.26 ± 0.05 V from that of the stack with no layer, for an unknown cause. So the zero of these shifts is unsure by about that much, and those from the blank were mostly more negative than the measured ones. This layer's mean shift is negative from the blank and positive from the stack with no layer, so the calculation doesn't show which way it moves a threshold.", "left_out_of_the_mean_because": "the gap was under 0.2 eV", "r2SCAN": {"vacuum_step_hafnia_less_silica_eV": -0.123, "slab_gap_eV": 0.042, "highest_filled_state_shares": {"O": 0.95, "Si": 0.0, "Hf": 0.04, "Tc": 0.0, "Zr": 0.0}, "lowest_empty_state_shares": {"O": 0.46, "Si": 0.02, "Hf": 0.0, "Tc": 0.52, "Zr": 0.0}, "threshold_shift_V": -1.339, "largest_force_left_eV_per_angstrom": 0.091, "dopants": {"Tc": {"effective_coordination_number": 3.99, "oxygen_bond_angstrom": 1.729, "share_of_its_oxygens_on_Si": 0.08, "share_of_its_oxygens_on_Hf": 0.42}, "Zr": {"effective_coordination_number": 6.42, "oxygen_bond_angstrom": 2.15, "share_of_its_oxygens_on_Si": 0.0, "share_of_its_oxygens_on_Hf": 0.82}}, "Si_O_Si_bridges": 47, "oxygens_on_one_Si": 2, "O_O_bonds": 0}, "structure_from_the_learned_potentials": {"cell_angstrom": [10.5, 10.5, 32.0], "elements": "O Si O O O O O O O O O O O Si Si Si O O Si Si O O O O Si Si O Si Si O Si O Si O O O O Si O Si Si O O O Si O O O O O Si O O O O O O O Si O Si O Si O O Si Si Si Si O O O Hf O O Hf Hf O O O O O O O O O O O O Hf O O O Hf O Hf O O O O O O Hf O Hf O O Hf Hf Hf O O Hf O O O Hf Hf O O O O Hf O Hf Hf O Hf O Hf O Hf O O Hf Hf O O O Hf O O O Hf O Tc Zr O O O Zr Tc O O Tc O O O O O O O Tc O O O O O O O O Tc O O O Tc O", "tags": "011001110001000011001101111100011001001110000010100101100001111000110011111211222221112122211112112122211122112122221122112121221122211222111212111111111111111111111111111111111", "positions_angstrom": [[9.02, 7.674, 6.288], [7.985, 7.84, 12.361], [3.111, 7.373, 10.942], [6.569, 7.898, 8.898], [5.704, 0.952, 7.94], [0.285, 9.56, 12.798], [6.844, 6.729, 12.727], [2.994, 1.338, 10.102], [7.184, 9.766, 6.35], [5.627, 4.313, 5.722], [6.888, 3.154, 7.607], [1.626, 3.247, 10.744], [9.786, 10.264, 6.248], [10.114, 6.482, 6.626], [3.222, 9.884, 6.568], [6.782, 3.162, 5.979], [9.441, 7.39, 12.974], [1.766, 7.484, 13.215], [4.653, 4.762, 6.988], [9.652, 3.538, 6.263], [5.593, 6.058, 10.554], [0.557, 7.587, 10.87], [3.261, 10.345, 8.12], [5.707, 2.681, 10.015], [5.674, 5.731, 12.137], [1.914, 7.878, 9.965], [1.828, 9.495, 9.961], [0.385, 7.984, 12.467], [9.175, 4.836, 8.885], [6.327, 1.685, 5.488], [5.993, 0.391, 6.416], [7.214, 10.226, 10.284], [0.005, 0.621, 12.683], [0.166, 2.249, 6.121], [3.303, 5.57, 6.563], [10.319, 3.665, 12.675], [5.41, 5.811, 7.954], [2.508, 6.942, 6.98], [8.817, 4.518, 17.94], [5.568, 2.675, 11.639], [7.705, 8.847, 9.565], [2.224, 7.022, 8.573], [3.272, 8.268, 6.488], [9.987, 6.098, 8.218], [8.67, 9.215, 6.779], [1.891, 0.118, 5.947], [8.274, 7.903, 10.756], [4.352, 3.371, 7.824], [6.552, 1.458, 12.17], [10.084, 5.055, 5.816], [0.534, 0.724, 6.651], [9.936, 4.593, 10.313], [1.067, 7.062, 6.269], [1.466, 1.268, 12.309], [6.017, 4.124, 12.239], [8.748, 9.251, 8.4], [8.274, 3.358, 5.407], [9.363, 3.619, 7.846], [5.638, 2.512, 8.413], [3.981, 2.476, 12.101], [7.604, 0.254, 11.779], [4.193, 6.02, 12.813], [0.603, 4.303, 11.385], [4.597, 10.316, 5.848], [0.81, 0.624, 8.28], [6.348, 6.304, 9.154], [2.542, 2.114, 11.427], [2.743, 6.541, 12.285], [2.168, 0.381, 9.17], [7.698, 5.417, 9.149], [9.158, 0.828, 11.763], [1.672, 5.352, 11.966], [0.08, 7.466, 21.03], [9.022, 1.12, 21.016], [7.257, 6.141, 22.75], [2.033, 0.746, 26.16], [2.0, 10.251, 22.434], [8.907, 6.349, 20.886], [3.782, 7.145, 26.592], [3.782, 9.952, 26.533], [7.281, 9.954, 26.54], [7.284, 1.895, 26.591], [3.782, 4.703, 26.538], [5.886, 4.915, 14.998], [7.32, 3.592, 22.969], [6.354, 10.131, 17.815], [9.022, 4.749, 24.584], [0.294, 0.921, 22.843], [9.031, 7.47, 24.777], [9.032, 0.748, 26.163], [5.531, 9.997, 24.579], [5.716, 1.144, 20.589], [5.676, 5.592, 17.595], [5.499, 10.266, 22.389], [0.394, 8.834, 22.709], [2.033, 5.997, 26.165], [2.011, 3.504, 20.964], [0.601, 9.043, 19.339], [9.021, 9.998, 24.579], [4.32, 3.17, 18.922], [7.28, 4.705, 26.546], [5.531, 4.749, 24.584], [5.534, 0.748, 26.164], [2.651, 9.2, 20.778], [5.525, 5.024, 22.502], [9.041, 9.39, 17.667], [3.782, 1.893, 26.59], [0.283, 3.334, 25.065], [0.186, 2.328, 21.322], [2.022, 5.017, 22.442], [2.03, 4.745, 24.582], [2.059, 6.596, 21.029], [3.784, 8.583, 25.062], [2.033, 2.218, 24.773], [5.532, 7.47, 24.779], [2.03, 9.994, 24.577], [3.851, 7.576, 21.343], [8.984, 5.006, 22.472], [0.28, 9.952, 26.53], [0.283, 7.145, 26.59], [7.252, 8.848, 22.924], [3.788, 8.865, 22.961], [0.283, 8.582, 25.061], [3.773, 6.135, 22.8], [7.282, 3.338, 25.068], [9.037, 10.211, 22.456], [7.284, 7.146, 26.593], [3.783, 3.334, 25.064], [0.281, 3.626, 22.933], [2.824, 2.452, 17.798], [0.284, 1.894, 26.59], [9.031, 5.999, 26.168], [5.535, 2.22, 24.779], [1.508, 4.139, 17.921], [7.226, 7.582, 21.253], [5.533, 5.998, 26.169], [9.032, 2.222, 24.777], [0.281, 4.703, 26.536], [9.27, 2.192, 16.586], [7.342, 2.33, 21.311], [3.777, 3.631, 22.873], [2.032, 7.468, 24.775], [9.003, 3.619, 21.01], [7.282, 8.587, 25.065], [1.384, 0.76, 20.664], [1.547, 5.904, 17.945], [5.467, 1.414, 18.418], [0.32, 6.494, 19.023], [10.063, 1.336, 14.103], [7.267, 7.709, 19.036], [3.904, 2.516, 21.019], [8.952, 2.861, 18.127], [5.486, 6.393, 20.939], [7.207, 0.863, 22.71], [7.483, 8.767, 17.682], [4.153, 1.354, 16.922], [7.237, 7.915, 16.256], [10.345, 2.498, 19.065], [3.671, 3.966, 16.397], [0.226, 6.111, 22.601], [1.418, 0.808, 17.888], [3.423, 1.081, 19.374], [1.941, 10.11, 19.099], [8.948, 8.828, 21.005], [7.544, 2.172, 19.006], [7.564, 9.404, 12.74], [8.541, 3.938, 14.747], [1.243, 6.5, 16.404], [5.54, 8.889, 20.969], [0.801, 3.723, 15.29], [3.089, 9.226, 18.247], [9.984, 3.175, 14.415], [3.743, 0.924, 22.364], [5.651, 3.608, 21.084], [3.065, 6.44, 18.442], [5.385, 4.359, 16.5], [6.322, 2.922, 16.926]]}, "structure_after_r2SCAN": {"cell_angstrom": [10.5, 10.5, 32.0], "elements": "O Si O O O O O O O O O O O Si Si Si O O Si Si O O O O Si Si O Si Si O Si O Si O O O O Si O Si Si O O O Si O O O O O Si O O O O O O O Si O Si O Si O O Si Si Si Si O O O Hf O O Hf Hf O O O O O O O O O O O O Hf O O O Hf O Hf O O O O O O Hf O Hf O O Hf Hf Hf O O Hf O O O Hf Hf O O O O Hf O Hf Hf O Hf O Hf O Hf O O Hf Hf O O O Hf O O O Hf O Tc Zr O O O Zr Tc O O Tc O O O O O O O Tc O O O O O O O O Tc O O O Tc O", "tags": "011001110001000011001101111100011001001110000010100101100001111000110011111211222221112122211112112122211122112122221122112121221122211222111212111111111111111111111111111111111", "positions_angstrom": [[9.02, 7.674, 6.288], [7.997, 7.856, 12.356], [3.107, 7.354, 10.935], [6.569, 7.898, 8.898], [5.704, 0.952, 7.94], [0.285, 9.574, 12.82], [6.841, 6.76, 12.677], [2.997, 1.367, 10.064], [7.184, 9.766, 6.35], [5.627, 4.313, 5.722], [6.888, 3.154, 7.607], [1.655, 3.279, 10.732], [9.786, 10.264, 6.248], [10.114, 6.482, 6.626], [3.222, 9.884, 6.568], [6.782, 3.162, 5.979], [9.447, 7.398, 12.968], [1.776, 7.504, 13.204], [4.653, 4.762, 6.988], [9.652, 3.538, 6.263], [5.585, 6.044, 10.544], [0.559, 7.609, 10.872], [3.261, 10.345, 8.12], [5.715, 2.688, 10.01], [5.678, 5.736, 12.135], [1.918, 7.881, 9.967], [1.853, 9.499, 9.969], [0.391, 7.999, 12.472], [9.175, 4.836, 8.885], [6.327, 1.685, 5.488], [5.993, 0.391, 6.416], [7.237, 10.24, 10.282], [0.027, 0.636, 12.695], [0.166, 2.249, 6.121], [3.303, 5.57, 6.563], [10.334, 3.626, 12.67], [5.41, 5.811, 7.954], [2.508, 6.942, 6.98], [9.197, 4.894, 17.689], [5.579, 2.679, 11.636], [7.705, 8.852, 9.567], [2.224, 7.022, 8.573], [3.272, 8.268, 6.488], [9.987, 6.098, 8.218], [8.67, 9.215, 6.779], [1.891, 0.118, 5.947], [8.294, 7.92, 10.751], [4.352, 3.371, 7.824], [6.56, 1.464, 12.16], [10.084, 5.055, 5.816], [0.534, 0.724, 6.651], [9.936, 4.589, 10.313], [1.067, 7.062, 6.269], [1.468, 1.271, 12.252], [6.02, 4.128, 12.233], [8.748, 9.251, 8.4], [8.274, 3.358, 5.407], [9.363, 3.619, 7.846], [5.638, 2.512, 8.413], [3.993, 2.47, 12.08], [7.615, 0.264, 11.781], [4.191, 6.009, 12.801], [0.61, 4.306, 11.378], [4.597, 10.316, 5.848], [0.81, 0.624, 8.28], [6.348, 6.304, 9.154], [2.558, 2.126, 11.402], [2.742, 6.541, 12.292], [2.168, 0.381, 9.17], [7.698, 5.417, 9.149], [9.164, 0.854, 11.806], [1.643, 5.363, 11.997], [0.499, 7.884, 20.903], [9.435, 1.546, 20.879], [7.679, 6.585, 22.627], [2.462, 1.198, 26.033], [2.421, 10.697, 22.311], [9.329, 6.772, 20.76], [4.211, 7.596, 26.465], [4.21, 10.403, 26.406], [7.709, 10.405, 26.413], [7.712, 2.347, 26.464], [4.211, 5.154, 26.411], [6.177, 5.289, 14.864], [7.744, 4.042, 22.839], [6.949, 10.574, 17.689], [9.451, 5.201, 24.457], [0.713, 1.374, 22.726], [9.46, 7.922, 24.649], [9.46, 1.2, 26.036], [5.96, 10.449, 24.452], [6.14, 1.565, 20.474], [5.981, 5.947, 17.471], [5.924, 10.696, 22.271], [0.824, 9.279, 22.557], [2.461, 6.448, 26.038], [2.428, 3.922, 20.816], [1.06, 9.38, 19.218], [9.45, 10.449, 24.451], [4.752, 3.537, 18.779], [7.709, 5.156, 26.419], [5.96, 5.2, 24.456], [5.962, 1.199, 26.037], [3.109, 9.662, 20.643], [5.947, 5.461, 22.376], [9.508, 9.489, 17.315], [4.211, 2.344, 26.463], [0.712, 3.785, 24.937], [0.605, 2.751, 21.207], [2.446, 5.454, 22.307], [2.459, 5.196, 24.455], [2.492, 7.032, 20.879], [4.213, 9.034, 24.934], [2.462, 2.67, 24.646], [5.961, 7.921, 24.652], [2.458, 10.445, 24.45], [4.28, 8.007, 21.224], [9.412, 5.443, 22.346], [0.709, 10.404, 26.403], [0.712, 7.596, 26.463], [7.684, 9.294, 22.79], [4.213, 9.312, 22.83], [0.712, 9.033, 24.933], [4.192, 6.576, 22.678], [7.711, 3.79, 24.94], [9.458, 10.637, 22.321], [7.712, 7.598, 26.466], [4.212, 3.785, 24.937], [0.715, 4.072, 22.798], [3.231, 2.795, 17.696], [0.713, 2.345, 26.462], [9.46, 6.45, 26.04], [5.963, 2.672, 24.651], [1.863, 4.456, 17.732], [7.654, 8.008, 21.135], [5.962, 6.449, 26.041], [9.461, 2.673, 24.649], [0.71, 5.154, 26.408], [9.558, 2.448, 16.398], [7.762, 2.765, 21.212], [4.192, 4.076, 22.735], [2.461, 7.919, 24.648], [9.429, 4.04, 20.886], [7.711, 9.039, 24.937], [1.776, 1.169, 20.528], [1.863, 6.233, 17.767], [5.86, 1.747, 18.326], [0.693, 6.789, 18.913], [10.179, 1.4, 14.125], [7.664, 8.088, 18.883], [4.326, 2.946, 20.905], [9.286, 3.248, 17.941], [5.905, 6.822, 20.816], [7.632, 1.306, 22.597], [7.89, 9.079, 17.489], [4.569, 1.691, 16.826], [7.403, 8.254, 16.108], [10.651, 2.911, 18.885], [4.026, 4.261, 16.24], [0.656, 6.553, 22.476], [1.805, 1.226, 17.805], [3.852, 1.452, 19.271], [2.366, 10.487, 18.977], [9.368, 9.256, 20.864], [7.918, 2.639, 18.886], [7.576, 9.416, 12.733], [8.55, 4.01, 14.616], [1.47, 6.822, 16.243], [5.974, 9.325, 20.844], [0.764, 4.046, 15.165], [3.517, 9.639, 18.092], [10.006, 3.23, 14.437], [4.164, 1.365, 22.238], [6.069, 4.033, 20.962], [3.384, 6.792, 18.206], [5.723, 4.71, 16.374], [6.717, 3.306, 16.768]]}, "run_times": ["melt and quench of 2 cells with the learned potential PET-MAD, 64 runs (177 atoms): 2,389 to 5,946 s each on 4 vCPUs (AMD EPYC, Intel Xeon).", "r²SCAN relaxation, 128 runs (177 atoms): 175 to 1,146 s each on 16 vCPUs (AMD EPYC, Intel Xeon).", "HSE06 single point, 2 runs (177 atoms): 829 to 1,433 s each on 16 vCPUs (AMD EPYC, Intel Xeon)."]}